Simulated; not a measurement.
{"formula": "CaNiGa3Ge", "space_group": "I4mm", "property": "plasma frequency and Fermi velocity", "method": {"name": "r²SCAN", "program": "The DFT code and BoltzTraP2 26.3.1", "known_error": "In our tests on 28 metals, its plasma frequencies missed the measured ones by 13% in the median and were mostly too high, most of all in the magnets Fe and FeSn, at 1.7 and 2.6 times the measured."}, "notes": ["BoltzTraP2 interpolated the bands from 641 irreducible k-points. The sums over the Fermi surface are at 300 K, without spin–orbit coupling. The plasma frequency is Drude's, unscreened. All electrons are taken to have one mean free path λ, which isn't calculated. Correlations that make electrons heavier are left out."], "structure": {"cell": {"a": 4.185, "c": 24.001}, "sites": [["Ca", "2a", 0, 0, 0], ["Ca", "2a", 0, 0, 0.3006], ["Ni", "2a", 0, 0, 0.1414], ["Ni", "2a", 0, 0, 0.8629], ["Ga", "4b", 0, 0.5, 0.0887], ["Ga", "4b", 0, 0.5, 0.1973], ["Ga", "4b", 0, 0.5, 0.4066], ["Ge", "2a", 0, 0, 0.4973], ["Ge", "2a", 0, 0, 0.7674]], "relaxed_in": "r²SCAN", "starting_structure": "a calculated one, made by putting other elements into a structure from the Materials Project or the Crystallography Open Database and relaxing it with the learned potential PET-OMat"}, "values": {"plasma_frequency_eV": 4.34, "rms_fermi_velocity_1e5_m_per_s": 6.5, "resistivity_times_mean_free_path_1e-16_ohm_m2": 18.0, "lowest_plasma_frequency_eV": 3.17, "highest_plasma_frequency_eV": 4.82, "resistivity_times_mean_free_path_along_best_axis_1e-16_ohm_m2": 14.8, "resistivity_times_mean_free_path_along_worst_axis_1e-16_ohm_m2": 31.1}, "ground_state": {"method": "r²SCAN", "program": "dft", "energy_above_hull_meV_per_atom": 75, "magnetic_order": "none"}, "notes_on_the_results": {"notes": ["The plasma frequency is 4.82 eV in the ab plane and 3.17 along c, with a root mean square of 4.34. On their own k-mesh, these sums have 0.30 states per eV and atom at the Fermi level.", "The resistivity times λ is 14.8 × 10⁻¹⁶ Ω m² in the ab plane and 31.1 along c, with a harmonic mean of 18.0."]}, "run_times": {"this_property": ["r²SCAN single point with band energies (12 atoms, 200 k-points, bands at 51 k-points): 41 s on 4 vCPUs (Intel Xeon).", "r²SCAN single point with band energies, 6 runs (12 atoms, 200 k-points): from 13 s (bands at 106 k-points) to 82 s (bands at 641 k-points) on 16 vCPUs, summing to 4.9 min.", "BoltzTraP2, band interpolation and Boltzmann transport, 4 runs (12 atoms, 6 bands): from 5 s (51 irreducible k-points) to 9 s (641 irreducible k-points) on 4 vCPUs (AMD EPYC), summing to 27 s.", "Together these used 83 vCPU-minutes."]}}